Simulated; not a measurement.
{"formula": "Ba2NiWO6", "space_group": "Fm-3m", "property": "thermal expansion", "method": {"name": "the quasi-harmonic approximation to first order (Grüneisen's relation), by finite displacements in r²SCAN+U", "program": "The DFT code for the forces and stresses, with our own scripts for the phonons and their sums", "known_error": "In our test of r²SCAN on 31 insulators without moments, mostly simple and all bonded in three dimensions, the mean coefficient near 300 K was typically 9% from the measured one, and nine in ten were within 20%."}, "notes": ["The phonons are frozen waves at one special wavevector, in a supercell of 40 atoms, with the crystal pulled and pushed by up to 0.8%.", "The modes and the stiffness are kept as at 0 K, so above 300 K a real crystal's coefficient usually rises further than these do.", "The full quasi-harmonic approximation, which lets the crystal soften as it swells, tends to overshoot in insulators. Here the full approximation takes each frequency as a straight line in the strain. In our test on seven cubic crystals, a fifth to a third of its rise over the first-order value came from that simplification.", "In our test, a finer set of wavevectors typically moved the Grüneisen parameter of a group of modes by under 0.1, but by up to 0.4, and its mean frequency by up to 6%.", "The listed modes are at the volume of 0 K, and their Grüneisen parameters are for pressure from all sides. A single mode's is less sure than a group's, above all at a low frequency.", "Left out are defects, melting and other changes of phase, and any anharmonicity beyond the modes' shift with strain.", "The spins are held in their order of 0 K at every temperature, so the change of volume as that order is lost, as in Invar, is left out too, as is their heat capacity.", "A mean coefficient is over the directions, and at one temperature unless a range is named. The bulk moduli are Reuss's bound. Those at 0 and 300 K are the static lattice's at those temperatures' volumes, so they have only the softening that comes from swelling. The modes are grouped by frequency, and their Grüneisen parameters are weighted by heat capacity. Those, the thermal pressures and any compliances are at the volume of 0 K with zero-point motion, and the mean coefficient is the thermal pressure over three times the modulus there.", "Wavevectors q are in the reciprocal axes of the conventional cell.", "The values leave out spin–orbit coupling.", "The remaining notes are on the crystal's structure and ground state.", "In our tests on oxides of divalent Mn or Ni, the gap in r²SCAN with a U was mostly too narrow, by up to 1.8 eV.", "r²SCAN+U can choose the wrong magnetic order, or give one to a crystal that really has none."], "structure": {"cell": {"a": 8.087}, "sites": [["Ba", "8c", 0.25, 0.25, 0.25], ["Ni", "4a", 0, 0, 0], ["W", "4b", 0.5, 0.5, 0.5], ["O", "24e", 0.2615, 0, 0]], "relaxed_in": "r²SCAN+U (U = 2.4 eV on Ni and 3 eV on W)", "starting_structure": "a measured one from the Crystallography Open Database"}, "values": {"mean_linear_expansion_at_300_K_1e-6_per_K": 10.3, "mean_linear_expansion_by_temperature_1e-6_per_K": {"100 K": 5.9, "200 K": 9.0, "300 K": 10.3, "400 K": 11.0, "500 K": 11.4, "700 K": 11.7, "1000 K": 11.9, "1300 K": 12.0}, "mean_linear_expansion_from_300_to_1000_K_1e-6_per_K": 11.5, "fully_quasi_harmonic_expansion_at_300_K_1e-6_per_K": 11.0, "mean_gruneisen_parameter_at_300_K": 1.74, "mean_frequency_by_third_of_the_modes_cm-1": {"lowest": 122, "middle": 268, "highest": 547}, "gruneisen_parameter_by_third_of_the_modes": {"lowest": 2.2, "middle": 1.7, "highest": 1.1}, "part_of_mean_expansion_by_third_of_the_modes_1e-6_per_K": {"lowest": 5.2, "middle": 3.6, "highest": 1.6}, "thermal_pressure_at_300_K_MPa_per_K": 4.4, "zero_point_swelling_percent_of_volume": 0.68, "volume_at_300_K_Å3_per_atom": 13.39, "density_at_300_K_g_per_cm3": 7.6, "static_bulk_modulus_GPa": 145, "bulk_modulus_at_0_K_GPa": 141, "bulk_modulus_at_300_K_GPa": 137, "heat_capacity_at_constant_pressure_at_300_K_J_per_K_mol_atoms": 20.5, "specific_heat_at_300_K_J_per_g_K": 0.334, "calculated_wavevectors": [{"at": "q = (3/4, 1/4, 1/4)", "modes_as_cm-1_and_gruneisen_parameter": [[82, 1.8], [82, 2.0], [96, 2.3], [101, 2.4], [102, 2.2], [125, 2.2], [142, 2.2], [154, 1.7], [159, 1.9], [176, 2.79], [182, 3.7], [201, 2.74], [201, 2.3], [235, 1.68], [246, 1.7], [281, 1.14], [308, 0.99], [312, 1.02], [353, 0.56], [357, 0.53], [403, 0.53], [412, 0.55], [451, 0.67], [461, 0.68], [527, 1.85], [539, 1.72], [581, 1.63], [588, 1.67], [714, 1.2], [791, 0.96]]}]}, "measured": ["Measured: volume 13.12 Å³/atom (diffraction).", "Measured: volume 13.11 Å³/atom (diffraction)."], "ground_state": {"method": "r²SCAN+U", "program": "dft", "energy_above_hull_meV_per_atom": 0, "magnetic_order": "antiferromagnetic"}, "notes_on_the_results": {"notes": ["The wavevectors were chosen by the learned potential PET-OMat, which gives 10.6 × 10⁻⁶/K for the mean coefficient at 300 K, on a structure that the potential relaxed and DFT didn't. In our tests such a set typically missed a denser one's mean coefficient by 1%, and one time in ten by 4%.", "No mode at these wavevectors has a negative Grüneisen parameter.", "In DFT the crystal has no imaginary mode at the wavevectors that were calculated for these numbers, near the volume that zero-point motion gives it. It is stable throughout the zone in the learned potential PET-OMat, on a structure that the potential relaxed and DFT didn't.", "A separate calculation of its harmonic spectrum, by frozen waves, found no imaginary mode at its own wavevectors."]}, "run_times": {"this_property": ["The learned potential PET-OMat, relaxation, and quasi-harmonic phonons in supercells (10-atom unit cell): 51 s on 4 vCPUs (AMD EPYC).", "r²SCAN+U single point, 14 runs (20 atoms, 108 k-points, spin-polarised): 14 to 18 s each on 4 vCPUs (AMD EPYC), summing to 3.6 min.", "r²SCAN+U single point, 18 runs (40 atoms, 16 k-points, spin-polarised): 17 to 54 s each on 16 vCPUs, summing to 9.6 min.", "Together these used 2.8 vCPU-hours."]}}